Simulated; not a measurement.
{"formula": "Ra2CaNpO6", "space_group": "C2/m", "property": "electric field gradients and quadrupole couplings", "method": {"name": "r²SCAN+U (U = 1 eV on Np)", "program": "dft", "known_error": "In our tests on 74 crystals, none a known magnet or with a U, 83 quadrupole couplings lay typically 10% from the measured ones, but small ones can be far off, and in four salts with nearly degenerate d orbitals Fe's Mössbauer splittings were mostly 1.6 to 3 times too large."}, "notes": ["The gradients are for atoms at rest. Vzz is the tensor's principal value of largest size. A coupling is the size of eQVzz/h, for the isotope's tabulated quadrupole moment Q (Stone, IAEA, INDC(NDS)-0833, 2021). A site's number counts its element's sites in the structure's order.", "Spin–orbit coupling is left out, which can move the gradients at and beside Np. In our tests it moved some heavy elements' by next to nothing, and Bi's in Bi₂Se₃ by over half.", "We haven't compared a gradient at Ra with measurement, so the known error doesn't cover it.", "The gradients are those of the magnetic state, whose order, uneven filling of the orbitals or slight distortion can give a site a gradient or an asymmetry that the structure's symmetry forbids. Where it makes a site's atoms differ, the largest is given. An NQR line leaves out the hyperfine field of that order, which would split it.", "The remaining notes are on the crystal's structure and ground state.", "Nearly all the compounds of Ra from which the hull is built are copies of like elements' compounds, so a missing competing phase is likelier than usual.", "The ground state's moments on neptunium are the spins alone, without the orbital moments that spin–orbit coupling brings. The real moments on neptunium, and their order, may be quite different, or they may vanish.", "With spin–orbit coupling a gap in r²SCAN+U is usually too narrow, so it needn't be nearer the real one than the gap without.", "r²SCAN+U can choose the wrong magnetic order, or give one to a crystal that really has none."], "caution": "Some of these results are doubtful; see the notes after them.", "values": {"sites": {"Ra": {"Vzz_1e21_V_per_m2": -4.3, "asymmetry": 0.67}, "Ca": {"Vzz_1e21_V_per_m2": 0.194, "asymmetry": 0.88, "isotope": "43Ca", "quadrupole_coupling_size_MHz": 0.191, "highest_NQR_line_MHz": 0.038}, "Np": {"Vzz_1e21_V_per_m2": null}, "O1": {"Vzz_1e21_V_per_m2": 1.49, "asymmetry": 0.31, "Vzz_axis": "towards a neighbouring Np", "isotope": "17O", "quadrupole_coupling_size_MHz": 0.92, "highest_NQR_line_MHz": 0.271}, "O2": {"Vzz_1e21_V_per_m2": 1.4, "asymmetry": 0.07, "Vzz_axis": "towards a neighbouring Np", "isotope": "17O", "quadrupole_coupling_size_MHz": 0.866, "highest_NQR_line_MHz": 0.26}}}, "structure": {"cell": {"a": 10.71, "b": 6.178, "c": 6.208, "beta": 125.39}, "sites": [["Ra", "4i", 0.25, 0, 0.7489], ["Ca", "2a", 0, 0, 0], ["Np", "2d", 0, 0.5, 0.5], ["O", "4i", 0.2645, 0, 0.2265], ["O", "8j", 0.0196, 0.2637, 0.2846]], "relaxed_in": "r²SCAN+U (U = 1 eV on Np)", "starting_structure": "a guess, made by putting other elements into another crystal's structure, with its cell estimated from like compounds, by learned potentials and a fit to DFT's volumes"}, "ground_state": {"method": "r²SCAN+U", "program": "dft", "energy_above_hull_meV_per_atom": 0, "magnetic_order": "antiferromagnetic"}, "notes_on_the_results": {"notes": ["In 10²¹ V/m², Vzz comes out as −2.52 (asymmetry 0.89) at Np. That isn't given as a value, since the f shell may be partly filled, and this calculation can't be relied on for which of its orbitals are filled.", "By Löwdin's projections, O1's p orbital along the axis of Vzz holds 1.55 electrons, and the two across it 1.65 each on average; O2's p orbital along the axis of Vzz holds 1.55 electrons, and the two across it 1.65 each on average. These counts move charge from anions to cations, so they compare only between sites with like neighbours, and to about 0.03 electron. In our tests an imbalance of under 0.2 electron followed the gradient poorly.", "Where the asymmetry is near 1, Vzz's sign and axis say little.", "The remaining notes are on the crystal's structure and ground state.", "The crystal's relaxation began in space group P2_1/c with 20 atoms in the primitive cell, and ended within 0.03 Å of the higher symmetry of space group C2/m.", "The electrons with a U may settle in several states, and this is the lowest that a search found in this cell."]}, "run_times": {"this_property": ["r²SCAN+U single point with electric field gradients (40 atoms, 54 k-points, spin-polarised): 67 s on 16 vCPUs (AMD EPYC).", "r²SCAN+U single point (40 atoms, 54 k-points, spin-polarised): 2.0 min on 16 vCPUs (AMD EPYC).", "Together these used 50 vCPU-minutes."]}}